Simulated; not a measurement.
{"formula": "ScNi2Si2", "space_group": "I4/mmm", "property": "surface energy and work function", "of": {"face": "(0 0 1)", "terminations": ["Sc, with Si at 1.16 Å beneath it as cut", "Si, with 2 Ni at 1.22 Å beneath it as cut"]}, "method": {"name": "r²SCAN on a slab", "program": "dft", "known_error": "In our r²SCAN tests, work functions were 0.2 eV too low on average and up to 0.7 (37 faces of 16 crystals), and five elements' mean surface energies within 21% of measurement; compounds' are untested."}, "notes": ["The slab has no spin, so any moment that Ni would take up at the face is left out.", "The surface stress is rough: in our test on one face of a metal, it went from 0.8 to 1.9 N/m with the mesh and the thickness.", "The cut breaks 27.8 Sc–Ni (3.05 Å), 27.8 Sc–Si (2.92 Å) and 6.9 Si–Si (2.32 Å) bonds per nm², for the two new faces together.", "The slab's two sides differ, so its energy and stress are their means, and any pair of numbers is in the order of the terminations.", "The slab is bare and stoichiometric. A learned potential (PET-OMat) chose its cut and starting positions, from which r²SCAN relaxed it, with its middle held. A reconstruction may have been missed, and no other thickness was tried."], "structure": {"cell": {"a": 3.794, "c": 9.527}, "sites": [["Sc", "2a", 0, 0, 0], ["Ni", "4d", 0, 0.5, 0.25], ["Si", "4e", 0, 0, 0.3782]], "relaxed_in": "r²SCAN", "starting_structure": "a calculated one from the Materials Project", "slab": {"atoms": 15, "thickness_A": 14.3, "surface_cell": {"a": 3.79, "b": 3.79, "gamma": 90.0}}}, "values": {"mean_surface_energy_J_per_m2": 1.93, "work_function_eV": [3.18, 4.5], "mean_tensile_surface_stress_averaged_over_directions_N_per_m": 0.1, "outer_atoms_move_out_from_slab_middle_A": [{"Sc": -0.4}, {"Si": -0.07}]}, "ground_state": {"method": "r²SCAN", "program": "dft", "energy_above_hull_meV_per_atom": 0, "magnetic_order": "none"}, "notes_on_the_results": {"notes": ["Another cut of this face gives 1.98 J/m²."]}, "run_times": {"this_property": ["The learned potential PET-OMat, first guess at the structure, which DFT may not use (5 atoms): 9 s on 4 vCPUs (Intel Xeon).", "The learned potential PET-OMat, screening and relaxations of candidate slabs, 3 runs (at most 112 atoms): from 23 s (1 face) to 2.6 min (13 faces) on 16 vCPUs, summing to 3.6 min.", "r²SCAN relaxation in a fixed cell, 5 runs (cell with vacuum): from 14 s (15 atoms, 100 k-points, 4 steps) to 68 s (30 atoms, 50 k-points, 4 steps) on 16 vCPUs, summing to 3.3 min.", "r²SCAN single point, 6 runs: from 21 s (10 atoms, 1,710 k-points) to 59 s (40 atoms, 90 k-points, cell with vacuum) on 16 vCPUs (AMD EPYC), summing to 4.5 min.", "r²SCAN single point, 4 runs: from 37 s (15 atoms, 225 k-points, cell with vacuum) to 71 s (5 atoms, 3,240 k-points) on 4 vCPUs (AMD EPYC), summing to 3.3 min.", "Together these used 3.3 vCPU-hours.", "These runs were for 5 cuts of its faces together."]}}